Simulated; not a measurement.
{"formula": "SrMgNiF6", "space_group": "P-31c", "property": "vacancy", "of": {"defect": "F vacancy", "charge": 0}, "method": {"name": "r²SCAN+U (U = 2.4 eV on Ni) supercell, relaxed in a fixed cell", "program": "dft", "known_error": ""}, "notes": ["It is in a ferromagnetic supercell of 72 atoms that repeats every 10.4 Å.", "With a U, the energy of elemental F has a shift that is fitted to measured formation enthalpies.", "In the compound the chemical potential of F is at most its element's, and wherever it is lower, the vacancy costs less by as much.", "Only the neutral defect was calculated, though in a crystal with a gap a charged one may cost less.", "The remaining notes are on the crystal's structure and ground state.", "In our tests on five chlorides and bromides, the gap in r²SCAN with a U was up to 1.5 eV too narrow. We have tested no fluoride, whose gap may be several eV too narrow.", "r²SCAN+U can choose the wrong magnetic order, or give one to a crystal that really has none."], "caution": "The crystal's structure or ground state is in some doubt; see the notes after the results.", "values": {"formation_energy_with_its_atom_put_in_its_element_eV": 6.03, "element_as": "F₂'s fitted energy", "change_of_net_moment_muB": -1.0}, "structure": {"cell": {"a": 5.235, "c": 10.438}, "sites": [["Sr", "2b", 0, 0, 0], ["Mg", "2c", "1/3", "2/3", 0.25], ["Ni", "2d", "2/3", "1/3", 0.25], ["F", "12i", 0.0034, 0.3673, 0.1447]], "relaxed_in": "r²SCAN+U (U = 2.4 eV on Ni)", "starting_structure": "a calculated one from the Alexandria database"}, "ground_state": {"method": "r²SCAN+U", "program": "dft", "energy_above_hull_meV_per_atom": 18, "magnetic_order": "ferromagnetic", "kind_of_order_is_decided_in_this_method": false}, "notes_on_the_results": {"notes": ["Relaxing moves the nearest atoms: 1 Mg by 0.12 Å outwards; 1 Ni by 0.18 Å inwards.", "The crystal's gap in r²SCAN+U is 5.54 eV, and the vacancy leaves 5.0 electrons in it, about 1.0 eV above the valence band, and 1.0 electrons in it, about 1.5 eV above the valence band, and 2.0 electrons in it, about 1.8 eV above the valence band, and 1.0 electrons in it, about 3.5 eV above the valence band.", "Taken as a simple anion's, the vacancy frees one electron. A U can hold it on single atoms, so relaxations were started with it on chosen atoms, and with none chosen. In the lowest, it goes mainly to 1 Ni at 2.0 Å from the empty site. The moment within that atom's sphere is 1.3 μB, against 1.8 in the crystal. Every start ended in that state. Other placements may be lower.", "A learned potential (PET-OMat) gave DFT its first guess, and found no other low minimum by pushing the atoms around this vacancy.", "The remaining notes are on the crystal's structure and ground state.", "The magnetic order is undecided, since the lowest states are too close to rank with confidence."]}, "run_times": {"this_property": ["The learned potential PET-OMat, relaxations of a supercell with a vacancy (71 atoms, 1 defect position): 42 s on 16 vCPUs (Intel Xeon).", "r²SCAN+U relaxation in a fixed cell, 4 runs (2×2×2 k-mesh, spin-polarised): from 47 s (72 atoms, 5 steps) to 3.4 min (71 atoms, 7 steps) on 16 vCPUs, summing to 7.2 min.", "r²SCAN+U single point, 2 runs (18 atoms, spin-polarised): 14 s (32 k-points) and 24 s (108 k-points) on 4 vCPUs (Intel Xeon).", "r²SCAN+U single point (71 atoms, 3×3×3 k-mesh, spin-polarised): 2.0 min on 16 vCPUs (Intel Xeon).", "Together these used 2.7 vCPU-hours.", "Its runs, timed or not, include those on the perfect crystal, but not any shared ones behind its element's energy."]}}